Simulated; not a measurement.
{"formula": "Sr4CaCr2O6S2", "space_group": "P-4m2", "property": "effective masses", "method": {"name": "r²SCAN without spin–orbit coupling or phonons, as the bare bands' conductivity masses, averaged over each edge's carriers at 300 K", "program": "The DFT code and BoltzTraP2 26.3.1", "known_error": "We have no test on magnets or on bands as narrow as its holes', whose masses depend strongly on the functional, and whose real carriers often hop as small polarons."}, "notes": ["A carrier's mass is the harmonic mean over directions.", "The distance to the next band is the least at one k-point, among the states within 0.1 eV of the edge.", "The masses are averaged over magnetic domains.", "The moments are held in their order, which a real crystal may have lost at 300 K. Another order, even of nearly the same energy, can halve or double a heavy mass.", "Values are capped at 50 mₑ. A heavier mass is only rough, and the interpolation's noise can make it far too light.", "The remaining notes are on the crystal's structure and ground state.", "r²SCAN can choose the wrong magnetic order, or give one to a crystal that really has none."], "caution": "Some of these results are doubtful; see the notes after them.", "values": {"electron_mass_mₑ": 2.5, "electron_masses_by_direction_mₑ": {"in the ab plane": 2.1, "along c": 3.9}, "electron_density_of_states_mass_mₑ": 3.3, "effective_density_of_conduction_states_at_300_K_per_cm3": 1.5e+20, "distance_to_the_next_conduction_band_of_its_spin_eV": 0.01, "hole_mass_mₑ": 4.0, "hole_masses_by_direction_mₑ": {"in the ab plane": 2.6, "along c": "over 50"}, "hole_density_of_states_mass_mₑ": 6.1, "effective_density_of_valence_states_at_300_K_per_cm3": 3.7e+20, "distance_to_the_next_valence_band_of_its_spin_eV": 0.0}, "structure": {"cell": {"a": 3.913, "c": 16.397}, "sites": [["Sr", "2g", 0, 0.5, 0.2062], ["Sr", "2g", 0, 0.5, 0.4179], ["Ca", "1a", 0, 0, 0], ["Cr", "2g", 0, 0.5, 0.6817], ["O", "2e", 0, 0, 0.3034], ["O", "2f", 0.5, 0.5, 0.3036], ["O", "2g", 0, 0.5, 0.5671], ["S", "2g", 0, 0.5, 0.8857]], "relaxed_in": "r²SCAN", "starting_structure": "a calculated one from the Materials Project"}, "ground_state": {"method": "r²SCAN", "program": "dft", "energy_above_hull_meV_per_atom": 80, "magnetic_order": "antiferromagnetic"}, "notes_on_the_results": {"notes": ["Holes: 2.64 mₑ in the ab plane and over 38000 along c, with a harmonic mean of 3.96. Their density-of-states mass, with all bands and valleys, is 6.06 mₑ. Two bands of one spin meet at the edge, to within 5 meV.", "HSE06 puts a band edge in another valley, so the masses may differ from these.", "The gap of these bands, 1.78 eV, is well under HSE06's, 3.30, but HSE06 can overstate the gaps of such compounds, so either may be the nearer.", "The magnetic cell is twice as large as the crystal's primitive cell. That folds the bands, so the next band can be the same one, brought from another wavevector.", "The remaining notes are on the crystal's structure and ground state.", "Without a U, the gap in r²SCAN of a compound with moments on an open d shell can be several times too narrow."]}, "run_times": {"this_property": ["r²SCAN single point with band energies, 6 runs (30 atoms, 100 k-points, spin-polarised): from 37 s (bands at 1 k-point) to 4.5 min (bands at 320 k-points) on 16 vCPUs (AMD EPYC), summing to 18 min.", "BoltzTraP2, band interpolation and Boltzmann transport (30 atoms, 20 bands, 409 irreducible k-points): 7 s on 4 vCPUs (AMD EPYC).", "Together these used 4.8 vCPU-hours."]}}